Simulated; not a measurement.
{"formula": "CdZnTe2", "space_group": "R3m", "property": "point defect", "of": {"defect": "Te vacancy", "site": ["Te", "3a", 0, 0, 0.6176]}, "method": {"name": "DD-RSH-CAM supercell at one k-point, with the atoms held where r²SCAN+rVV10 left them after a search in PBEsol, and corrected for its size", "program": "VASP 6.6.1, with our DFT code for the band gap and the permittivities, and pydefect 0.10.1 for the correction", "known_error": "Seven anion vacancies' levels were 0.2 eV from measured ones on average."}, "notes": ["Charges from +2 to −4 were calculated, in a supercell of 48 atoms whose images lie 11.8 Å apart. There, at one mean-value k-point, away from Γ, VASP relaxed 22 defect structures with PBEsol, and then, with r²SCAN+rVV10, the best at each charge that the defect held. A relaxation stops, often at its first step in the second functional, once it is predicted to gain under 4 meV more in the first or 8 meV in the second, and that gain is counted. One that runs out of steps may have up to 50 meV left. The size correction (after Kumagai and Oba) uses a static permittivity of 10.5 to 10.7 by axis. Of two sites it is on the one that is lowest at a charge of +2, by 0.12 eV in PBEsol. Its other charges were started only there, and on another site its levels may differ.", "Only the nearest neighbours are listed, so longer bonds may be left out.", "The remaining notes are on the crystal's structure and ground state.", "The gap in r²SCAN+rVV10 is typically 20 to 30% too narrow, by our tests.", "With spin–orbit coupling a gap in r²SCAN+rVV10 is usually too narrow, so it needn't be nearer the real one than the gap without."], "caution": "Some of these results are doubtful; see the notes after them.", "structure": {"cell": {"a": 4.446, "c": 21.933}, "sites": [["Cd", "3a", 0, 0, 0], ["Zn", "3a", 0, 0, 0.4977], ["Te", "3a", 0, 0, 0.128], ["Te", "3a", 0, 0, 0.6176]], "relaxed_in": "r²SCAN+rVV10", "starting_structure": "a calculated one from the Alexandria database"}, "values": {"host_band_gap_eV": 2.11, "stable_charges": [2, 0, -2], "transition_levels": [{"charges": "+2/0", "above_valence_band_eV": 0.59, "below_conduction_band_eV": 1.52}, {"charges": "0/-2", "above_valence_band_eV": 1.88, "below_conduction_band_eV": 0.23}]}, "ground_state": {"method": "r²SCAN+rVV10", "program": "our DFT code", "energy_above_hull_meV_per_atom": 21, "magnetic_order": "none"}, "notes_on_the_results": {"notes": ["VASP then ran DD-RSH-CAM on five of the defect's structures and on the perfect cell, with the atoms held. Those are the states that were stable in r²SCAN or might become so, and the hybrid hasn't tested any other charge. The valence-band top is the perfect cell's highest level, moved by r²SCAN's step from its k-point to the true top, and the gap of 2.1 eV is DD-RSH-CAM's by our DFT code. These values leave out spin–orbit coupling, which narrows the ground state's gap by 0.27 eV. DD-RSH-CAM's share of exact exchange falls from 100% at short range to 13% at long range, which is the inverse of the crystal's electronic permittivity, and is half way between at 0.4 Å.", "As the Fermi level rises through the gap, the defect's charge goes from +2 to 0, then −2. (+2/0) lies 0.59 eV above the valence-band top and 1.52 eV below the conduction-band bottom. It takes more than one electron at once (negative U), and there the charge +1 lies 0.98 eV higher. (0/−2) lies 1.88 eV above the valence-band top and 0.23 eV below the conduction-band bottom. It takes more than one electron at once (negative U), and there the charge −1 lies 0.14 eV higher.", "Counting from the valence-band top, the study from r²SCAN+rVV10's energies, in HSE06's gap of 1.7 eV, has (+2/0) at 0.32 eV; (0/−2) at 1.53 eV. That puts (+2/0) 1.37 eV and (0/−2) 0.16 eV below HSE06's conduction-band bottom.", "At a charge of +2, its nearest Zn (at first 2.63 Å away) moves about 0.6 Å outwards, and its 3 nearest Cd (at first 2.78 Å away) move about 0.55 Å outwards. At a charge of 0, its nearest Zn (at first 2.63 Å away) moves about 0.6 Å outwards, and its 3 nearest Cd (at first 2.78 Å away) move about 0.75 Å inwards. At a charge of −2, one Cd atom nearby moves 1.7 Å towards the site, and then has 1 Zn at 2.62 Å, 2 Te at 3.02 to 3.06 Å and 2 Cd at 3.11 to 3.27 Å, while one other Cd atom moves 0.9 Å towards the site.", "That near the conduction-band bottom, and at so high a charge, (0/−2) may not lie in the gap at all, given the error of the correction for the cell's size.", "The remaining notes are on the crystal's structure and ground state.", "Another structure of this formula, one from the Materials Project in space group I-42d, lies 18 meV per atom below the crystal."]}, "run_times": {"this_property": ["Our DFT code, r²SCAN DFPT permittivity and Born charges with their ground state (4 atoms, 196 k-points, 784-point k-mesh for the density and further k-points of its own for the field's response): 57 s on 4 vCPUs (AMD EPYC).", "Our DFT code, RPA@r²SCAN dielectric matrix at one q-point with its ground state (4 atoms, 4 k-points, 1,124 empty bands, 150 eV screening cutoff): 8 s on 16 vCPUs (AMD EPYC).", "Our DFT code, DD-RSH-CAM single point (4 atoms, 108 k-points): 24 s on 16 vCPUs (AMD EPYC).", "Our DFT code, r²SCAN single point, 2 runs (4 atoms): 6 s (108 k-points) and 7 s (338 k-points) on 4 vCPUs (AMD EPYC).", "Our DFT code, r²SCAN single point with band energies, 3 runs (4 atoms): from 4 s (108 k-points, bands at 3 k-points) to 15 s (196 k-points, bands at 4 k-points) on 4 vCPUs (AMD EPYC), summing to 27 s.", "Our DFT code, HSE06 single point (4 atoms, 108 k-points): 17 s on 16 vCPUs (AMD EPYC).", "Our DFT code, r²SCAN DFPT Γ-point phonons, permittivity and Born charges with their ground state (4 atoms, 196 k-points, 784-point k-mesh for the density and further k-points of its own for the field's response): 33 s on 16 vCPUs (AMD EPYC).", "pydefect, finite-size charge corrections, 30 runs: 1 to 5 s each on 4 vCPUs, summing to 72 s.", "Its runs, timed or not, include those on the perfect crystal, and the semilocal search for the defect's structures."]}}